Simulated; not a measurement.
{"formula": "Ba2SrBi2", "space_group": "P4/mbm", "property": "orbital make-up of the electronic states", "method": {"name": "r²SCAN+rVV10, with Löwdin's projections of the states", "program": "our DFT code", "known_error": "In our tests on 61 crystals, our DFT code and VASP agreed within 0.05 eV on a centre and 1 point on a share nine times in ten, but another choice of orbitals often changes a share by 10 to 60% of itself, and typically moves a centre by 0.1 eV, or by 0.3 for an early metal's d and 0.7 for a metal's p."}, "notes": ["Our DFT code projects the states on free atoms' orbitals, made orthogonal by Löwdin's method, and our own script averages over energy, so counts and shares are approximate.", "A shell's centre is the mean energy of the middle 80% of its filled states, over all its element's atoms, and its marks are the means around their 10% and 90% points. Its count includes its share of the bonds, so a formally empty shell has one too.", "Energies are from the Fermi level, and states are counted down to −17 eV. A shell may have gaps between its marks, so its centre is a mean and needn't be a level. Weight in a distant band can pull a mark far out, and the centre too.", "Densities of states are of both spins, and are converged to about 5%, except beside narrow peaks and in dips. Those at the Fermi level are averaged over about 0.1 eV, so beside a steep edge they take in its tail.", "The rest of the states lies in shells that aren't named, such as most elements' outer s, or in no orbital, as between the atoms. Most metals' empty p shells aren't projected on, so their neighbours' counts and shares take in part of that weight.", "The empty d shells of Ba and Sr are projected on for the shares, and not for the counts.", "The d shells of Ba and Sr are wide enough to take in part of the neighbours' states, so their weight at the Fermi level can be too high.", "These states are calculated without spin–orbit coupling, which would split Ba 5p and Bi 6p."], "caution": "The crystal's structure or ground state is in some doubt; see the notes after the results.", "structure": {"cell": {"a": 9.402, "c": 4.71}, "sites": [["Ba", "4g", 0.132, 0.632, 0], ["Sr", "2b", 0, 0, 0.5], ["Bi", "4h", 0.3282, 0.8282, 0.5]], "relaxed_in": "r²SCAN+rVV10", "starting_structure": "a calculated one from the Alexandria database"}, "values": {"filled_shells": {"Ba 5p": {"electrons_per_atom": 6.0, "centre_eV": -13.75, "lower_mark_eV": -14.3, "upper_mark_eV": -13.4}, "Bi 6s": {"electrons_per_atom": 1.9, "centre_eV": -9.82, "lower_mark_eV": -10.1, "upper_mark_eV": -9.7}, "Bi 6p": {"electrons_per_atom": 4.8, "centre_eV": -1.3, "lower_mark_eV": -2.3, "upper_mark_eV": -0.5}}, "states_at_the_fermi_level_per_eV_per_atom": 0.081, "mean_states_per_eV_per_atom_in_ranges_from_the_fermi_level": {"−1.5 to 0 eV": 0.96, "−0.3 to 0 eV": 0.16, "0 to 0.3 eV": 0.2, "0 to 1.5 eV": 0.36}, "shares_at_the_fermi_level_percent": {"Bi 6p": 45, "Sr 4d": 24, "Ba 5d": 21, "the rest": 10}, "states_at_the_fermi_level_per_eV_per_atom_of_its_element": {"Ba 5d": 0.041, "Sr 4d": 0.095, "Bi 6s": 0.001, "Bi 6p": 0.091}}, "ground_state": {"method": "r²SCAN+rVV10", "program": "our DFT code", "energy_above_hull_meV_per_atom": 86, "magnetic_order": "none"}, "notes_on_the_results": {"notes": ["Within 1.5 eV of the Fermi level the density of states, per eV and atom and averaged over about 0.1 eV, is highest (1.57) at −1.20 eV. It stays above half of that from −2.03 to −0.33 eV, which reaches beyond those 1.5 eV. Within 1.5 eV of the Fermi level it is lowest (0.075) at −0.05 eV.", "The remaining notes are on the crystal's structure and ground state.", "Another structure of this formula, one from Alexandria in space group Cmc2_1, lies 52 meV per atom below the crystal.", "The ground state's bands, in r²SCAN+rVV10, touch or overlap only slightly, and that functional can close a real gap.", "Spin–orbit coupling takes the ground state's density of states at the Fermi level from 0.08 to 0.17 per eV per atom."]}, "run_times": {"this_property": ["Our DFT code, r²SCAN+rVV10 single point with density of states, 2 runs (10 atoms, 128 k-points, 686-point k-mesh for the density of states): 45 to 51 s each on 16 vCPUs (Intel Xeon).", "Of these, the runs added for the analysis of the shells (methods run: r²SCAN+rVV10) used 12 vCPU-minutes.", "Of these, the runs added for the analysis of the Fermi level (methods run: r²SCAN+rVV10) used 14 vCPU-minutes.", "A calculation may also rest on runs that weren't added for it."]}}